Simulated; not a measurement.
{"formula": "CoMnFe(PO4)3", "space_group": "Pm", "property": "magnetic ground state among collinear orders", "method": {"name": "r²SCAN+U (U = 2.3 eV on Co, 1.7 eV on Mn and 2.5 eV on Fe)", "program": "dft", "known_error": "On oxides and halides with a U in our tests, it told rightly whether a magnet has a net moment or is an antiferromagnet in 158 of 184, missed measured ordered moments by 0.3 μB on average, and gave an order to 10 of 11 that really have none. Its competing phases and elements may have used any of our builds. Put on one zero, their energies agreed within 0.13 meV per atom in nine of ten, but about one magnetic run in fifty ended in another state."}, "notes": ["The moments are spins alone, and a site's is that within a sphere whose radius is about 0.4 of its atom's shortest bond.", "A label such as Co1 counts that element's sites, in the structure's order.", "In our tests on oxides, the gap in r²SCAN with a U missed measured ones by 0.5 eV on average, and was about as often too wide as too narrow."], "caution": "Some of these results are doubtful; see the notes after them.", "values": {"magnetic_order": "ferrimagnetic", "kind_of_order_is_decided_in_this_method": false, "net_moment_μB_per_formula_unit": 0.5, "magnetisation_T": 0.028, "site_moments_μB": {"Co1": -2.97, "Co2": -2.99, "Co3": -2.98, "Co4": 2.99, "Mn1": 3.3, "Mn2": 3.3, "Mn3": -3.3, "Mn4": -3.29, "Fe1": 3.95, "Fe2": 3.98, "Fe3": 3.97, "Fe4": -3.96, "O1": -0.14, "O2": -0.15, "O3": -0.16, "O4": 0.06, "O9": 0.1, "O10": -0.15, "O11": -0.13, "O12": -0.16, "O13": 0.13, "O14": 0.07, "O15": 0.08, "O17": -0.09, "O21": -0.07, "O22": 0.09, "O23": 0.09, "O24": 0.15, "O31": 0.04, "O33": -0.07}, "list_of_orders": [{"order": "the ground state's order (spins opposed in all of the Fe1–Mn4 pairs at 3.79 Å, all of the Co1–Fe3 pairs at 3.80 Å, all of the Co3–Co4 pairs at 3.80 Å, all of the Co2–Co4 pairs at 3.81 Å, all of the Co3–Fe2 pairs at 3.81 Å, all of the Mn2–Mn4 pairs at 3.84 Å and all of the Co1–Fe2 pairs at 3.84 Å)", "energy_meV_per_magnetic_atom": -31}, {"order": "spins opposed in all of the Fe1–Mn4 pairs at 3.79 Å, none of the Co1–Fe3 pairs at 3.80 Å, all of the Co3–Co4 pairs at 3.80 Å, all of the Co2–Co4 pairs at 3.81 Å, all of the Co3–Fe2 pairs at 3.81 Å, none of the Mn2–Mn4 pairs at 3.84 Å and all of the Co1–Fe2 pairs at 3.84 Å", "energy_meV_per_magnetic_atom": -29}, {"order": "spins opposed in all of the Fe1–Mn4 pairs at 3.79 Å, all of the Co1–Fe3 pairs at 3.80 Å, all of the Co3–Co4 pairs at 3.80 Å, all of the Co2–Co4 pairs at 3.81 Å, all of the Co3–Fe2 pairs at 3.81 Å, none of the Mn2–Mn4 pairs at 3.84 Å and all of the Co1–Fe2 pairs at 3.84 Å", "energy_meV_per_magnetic_atom": -29}, {"order": "Co and Mn opposed to Fe (spins opposed in all of the Fe1–Mn4 pairs at 3.79 Å, all of the Co1–Fe3 pairs at 3.80 Å, none of the Co3–Co4 pairs at 3.80 Å, none of the Co2–Co4 pairs at 3.81 Å, all of the Co3–Fe2 pairs at 3.81 Å, none of the Mn2–Mn4 pairs at 3.84 Å and all of the Co1–Fe2 pairs at 3.84 Å)", "energy_meV_per_magnetic_atom": -21}, {"order": "Co opposed to Mn and Fe (spins opposed in none of the Fe1–Mn4 pairs at 3.79 Å, all of the Co1–Fe3 pairs at 3.80 Å, none of the Co3–Co4 pairs at 3.80 Å, none of the Co2–Co4 pairs at 3.81 Å, all of the Co3–Fe2 pairs at 3.81 Å, none of the Mn2–Mn4 pairs at 3.84 Å and all of the Co1–Fe2 pairs at 3.84 Å)", "energy_meV_per_magnetic_atom": -17.7}, {"order": "Co and Fe opposed to Mn (spins opposed in all of the Fe1–Mn4 pairs at 3.79 Å, none of the Co1–Fe3 pairs at 3.80 Å, none of the Co3–Co4 pairs at 3.80 Å, none of the Co2–Co4 pairs at 3.81 Å, none of the Co3–Fe2 pairs at 3.81 Å, none of the Mn2–Mn4 pairs at 3.84 Å and none of the Co1–Fe2 pairs at 3.84 Å)", "energy_meV_per_magnetic_atom": -8.6}, {"order": "parallel spins", "energy_meV_per_magnetic_atom": 0}]}, "structure": {"cell": {"a": 9.694, "b": 5.861, "c": 14.403, "beta": 90.25}, "sites": [["Co", "1a", 0.0017, 0, 0.0063], ["Co", "1a", 0.0028, 0, 0.673], ["Co", "1a", 0.0032, 0, 0.3412], ["Co", "1b", 0.0432, 0.5, 0.5071], ["Mn", "1a", 0.4921, 0, 0.7976], ["Mn", "1a", 0.4894, 0, 0.4656], ["Mn", "1b", 0.5573, 0.5, 0.632], ["Mn", "1b", 0.5566, 0.5, 0.3004], ["Fe", "1a", 0.5002, 0, 0.1381], ["Fe", "1b", 0.0452, 0.5, 0.1759], ["Fe", "1b", 0.0481, 0.5, 0.8424], ["Fe", "1b", 0.5531, 0.5, 0.9712], ["P", "1a", 0.1779, 0, 0.1924], ["P", "1a", 0.1784, 0, 0.5275], ["P", "1a", 0.1805, 0, 0.8583], ["P", "1a", 0.6795, 0, 0.6234], ["P", "1a", 0.6817, 0, 0.9562], ["P", "1a", 0.6805, 0, 0.2921], ["P", "1b", 0.367, 0.5, 0.4569], ["P", "1b", 0.3685, 0.5, 0.7883], ["P", "1b", 0.3706, 0.5, 0.1235], ["P", "1b", 0.8684, 0.5, 0.0291], ["P", "1b", 0.8659, 0.5, 0.3623], ["P", "1b", 0.8691, 0.5, 0.6941], ["O", "1a", 0.1517, 0, 0.0879], ["O", "1a", 0.1527, 0, 0.754], ["O", "1a", 0.151, 0, 0.4225], ["O", "1a", 0.3321, 0, 0.2101], ["O", "1a", 0.3346, 0, 0.5427], ["O", "1a", 0.3358, 0, 0.8752], ["O", "1a", 0.6518, 0, 0.3958], ["O", "1a", 0.6538, 0, 0.7278], ["O", "1a", 0.6578, 0, 0.0604], ["O", "1a", 0.8359, 0, 0.6085], ["O", "1a", 0.8354, 0, 0.2764], ["O", "1a", 0.8386, 0, 0.94], ["O", "1b", 0.2108, 0.5, 0.4417], ["O", "1b", 0.2141, 0.5, 0.7698], ["O", "1b", 0.2169, 0.5, 0.107], ["O", "1b", 0.3954, 0.5, 0.5611], ["O", "1b", 0.3946, 0.5, 0.8923], ["O", "1b", 0.3973, 0.5, 0.2283], ["O", "1b", 0.7099, 0.5, 0.3803], ["O", "1b", 0.7133, 0.5, 0.7091], ["O", "1b", 0.7149, 0.5, 0.0486], ["O", "1b", 0.8897, 0.5, 0.2587], ["O", "1b", 0.8942, 0.5, 0.9255], ["O", "1b", 0.8966, 0.5, 0.5897], ["O", "2c", 0.1052, 0.2044, 0.242], ["O", "2c", 0.1093, 0.2049, 0.5772], ["O", "2c", 0.1095, 0.2049, 0.9078], ["O", "2c", 0.4363, 0.2954, 0.4069], ["O", "2c", 0.4404, 0.2951, 0.7394], ["O", "2c", 0.4437, 0.2957, 0.0747], ["O", "2c", 0.6093, 0.2025, 0.241], ["O", "2c", 0.6103, 0.2045, 0.5734], ["O", "2c", 0.6122, 0.2068, 0.908], ["O", "2c", 0.9371, 0.295, 0.4124], ["O", "2c", 0.9389, 0.2958, 0.7444], ["O", "2c", 0.9416, 0.296, 0.079]], "relaxed_in": "r²SCAN+U (U = 2.3 eV on Co, 1.7 eV on Mn and 2.5 eV on Fe)", "starting_structure": "a calculated one from the Materials Project"}, "ground_state": {"method": "r²SCAN+U", "program": "dft", "energy_above_hull_meV_per_atom": 30}, "notes_on_the_results": {"notes": ["By their coarse meshes of k-points, the list's energies can be several meV off.", "Spins are opposed in all of the Fe1–Mn4 pairs at 3.79 Å and in all of the Co1–Fe3 pairs at 3.79 Å.", "This is the lowest state found from 47 collinear starts. The list's distances and energies, per Co or Mn or Fe atom, are from rougher runs with fewer k-points, on the structure relaxed from parallel spins. With the two compared states relaxed and with the full k-points, this state lies 32 meV per Co or Mn or Fe atom below parallel spins. In rougher runs, whose k-points may differ, another magnetic order lies only 3.8 meV per Co or Mn or Fe atom above the one that is given, and has a gap in r²SCAN+U that is about 0.5 eV narrower. The list leaves out further states, from −29 up.", "The electrons with a U may settle in several states, and this is the lowest that a search found in this cell."]}}